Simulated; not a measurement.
{"formula": "C18H10Cl2N4O4", "space_group": "P-1", "property": "refractive index and optical absorption", "method": {"name": "r²SCAN+rVV10 by independent particles, moved to HSE06's gap, without excitons, local fields, phonons or spin–orbit coupling", "program": "dft", "known_error": "In our tests on three crystals of molecules or rare-gas atoms the refractive index was 6 to 9% too high, partly because their relaxed cells are denser than the measured ones."}, "notes": ["Local fields, which are strong in a molecule or a molecular ion, would lower the index most along its bonds, and can halve the birefringence, though they hardly changed a carbonate's.", "The onsets rest on HSE06's gap, which is too narrow in such crystals, and leave out excitons, which lower a real edge and so take back much of that error, or reverse it. In our two tests, that gap lay 0.3 and 0.4 eV above the measured edge of absorption.", "Coordinates of k are in the reciprocal axes of the conventional cell.", "The remaining notes are on the crystal's structure and ground state.", "In a crystal of molecules, the gap in r²SCAN+rVV10 was typically 35 to 45% narrower than by G₀W₀ in our tests."], "structure": {"cell": {"a": 4.57, "b": 9.402, "c": 9.687, "alpha": 108.82, "beta": 92.23, "gamma": 94.17}, "sites": [["C", "2i", 0.0561, 0.1552, 0.3948], ["C", "2i", 0.0544, 0.1145, 0.7667], ["C", "2i", 0.1067, 0.6739, 0.1114], ["C", "2i", 0.0958, 0.9542, 0.7273], ["C", "2i", 0.1769, 0.2274, 0.7224], ["C", "2i", 0.1927, 0.6543, 0.6387], ["C", "2i", 0.3039, 0.9051, 0.8053], ["C", "2i", 0.3507, 0.7531, 0.7611], ["C", "2i", 0.3873, 0.2125, 0.6062], ["H", "2i", 0.2329, 0.6023, 0.0294], ["H", "2i", 0.2218, 0.5347, 0.6011], ["H", "2i", 0.4532, 0.3223, 0.5963], ["H", "2i", 0.4319, 0.9866, 0.8966], ["H", "2i", 0.4189, 0.8403, 0.3732], ["O", "2i", 0.1315, 0.8228, 0.1266], ["O", "2i", 0.2632, 0.1078, 0.4677], ["N", "2i", -0.0064, 0.7009, 0.562], ["N", "2i", 0.0715, 0.3622, 0.8024], ["Cl", "2i", 0.3878, 0.3114, 0.1449]], "relaxed_in": "r²SCAN+rVV10", "starting_structure": "a measured one from the Crystallography Open Database"}, "values": {"refractive_index_at_long_wavelengths": 1.81, "electronic_permittivity": 3.27, "refractive_index_at_589_nm": 1.85, "refractive_index_at_589_nm_by_polarisation": {"at 40° from a": 1.67, "at 47° from c": 1.87, "at 26° from b": 2.01}, "birefringence_at_long_wavelengths": 0.296, "birefringence_at_589_nm": 0.335, "abbe_number": 25, "onset_of_direct_absorption_at_1_per_μm_eV": 4.47, "onset_above_band_gap_eV": 0.47, "onset_of_direct_absorption_at_10_per_μm_eV": 4.55, "direct_absorption_at_589_nm_per_μm": 0, "efficiency_of_an_ideal_solar_cell_0.5_μm_thick_by_direct_absorption_percent": 0.0}, "ground_state": {"method": "r²SCAN+rVV10", "program": "dft", "energy_above_hull_meV_per_atom": 360, "magnetic_order": "none"}, "notes_on_the_results": {"notes": ["Every transition is moved up by 0.89 eV, which makes the least direct gap 4.42 eV, as in HSE06. The band gap in HSE06 is 4.00 eV, and without phonons nothing is absorbed between the two.", "The transition across r²SCAN+rVV10's least direct gap, at the zone-boundary point k = (0, 0, 0.5), is forbidden or nearly so: its Kane energy 2|p|²/m is under 0.01 eV. The first transition at that point whose mean Kane energy is 1 eV or more lies 1.19 eV higher.", "Some polarisation reaches 1 per μm at 4.44 eV, and at 4.63 eV all of them do, a spread of 0.18 eV. The first polarisation lies at 21° from b and the last at 36° from c, 89° apart.", "Up to 11 eV, the mean ε₂, smoothed by 0.1 eV, has peaks of 2.5 at 4.7 eV, 4.6 at 5.8 eV, 2.6 at 7.0 eV and 2.1 at 8.1 eV.", "The remaining notes are on the crystal's structure and ground state.", "Its volume ends 6% smaller than in the measured structure from which it began. The calculation leaves out thermal and zero-point expansion."]}, "run_times": {"this_property": ["HSE06 single point with band energies (38 atoms, 16 k-points, bands at 4 k-points): 76 s on 16 vCPUs (Intel Xeon).", "r²SCAN+rVV10 single point with independent-particle optics (38 atoms, 48 k-points, 164 bands, k·p interpolation between the k-points): 55 s on 16 vCPUs (Intel Xeon).", "r²SCAN+rVV10 single point with independent-particle optics (38 atoms, 48 k-points, 1 k-point for the optics, 59 empty bands): 24 s on 16 vCPUs (Intel Xeon).", "Together these used 41 vCPU-minutes."]}}